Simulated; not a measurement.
{"series": "Exchange of Et in InEt3 with a co-reactant, in the gas", "what_changes": "the co-reactant", "about": "These values are gathered from the members' own records, and the series may have further members that aren't given here. A pair of members is compared in the methods that have both. The methods disagree on it if two put it in opposite orders, each by more than any stated margin, and it's otherwise too close to tell if one is within that margin. Signs are counted likewise. A percentage is null where the mean size is within the margin. Agreement between methods doesn't show that they're right.", "quantities": [{"quantity": "the reaction's enthalpy at 298 K, in kJ/mol", "methods_and_checks": ["Single points, in Gaussian bases, on PBE0-D3(BJ) structures, with shared vibrational and spin–orbit terms. CCSD(T) is in a triple-zeta basis, with MP2's correction to quadruple zeta. A member may never have been made. The check that follows covers only the members that are marked as within it. On 30 measured exchange enthalpies (nearly all the mean, per ligand, of replacing all of a centre's halides, methyls or hydrides with HF or water), ωB97M-V is off by a mean of 5 kJ/mol (11%), and passes the marks that were set beforehand."], "members": [{"member": "HF, which leaves F on the centre and gives H–Et", "ωB97M-V": -125.0, "PBE0-D3(BJ)": -121.4, "r²SCAN-D4": -138.3, "ωB97M(2)": -126.6, "CCSD(T)": -118.7}, {"member": "NH3, which leaves NH2 on the centre and gives H–Et", "ωB97M-V": -54.7, "PBE0-D3(BJ)": -52.0, "r²SCAN-D4": -59.3, "ωB97M(2)": -57.5, "CCSD(T)": -55.6}, {"member": "H2O, which leaves OH on the centre and gives H–Et", "ωB97M-V": -77.9, "PBE0-D3(BJ)": -74.8, "r²SCAN-D4": -88.4, "ωB97M(2)": -82.1, "CCSD(T)": -77.6}, {"member": "H2S, which leaves SH on the centre and gives H–Et", "ωB97M-V": -136.1, "PBE0-D3(BJ)": -141.1, "r²SCAN-D4": -145.1, "ωB97M(2)": -138.7, "CCSD(T)": -136.4}], "agreement": {"margin": 4.0, "all methods": {"on_each_member's_sign": {"agree": 4, "disagree": 0}, "on_each_pair's_order": {"agree": 6, "disagree": 0}}, "PBE0-D3(BJ) against ωB97M-V": {"on_each_member's_sign": {"agree": 4, "disagree": 0}, "on_each_pair's_order": {"agree": 6, "disagree": 0}, "mean_difference": 1.1, "mean_absolute_difference_as_percent_of_the_mean_size": 3.7, "mean_absolute_difference_in_changes_between_members_as_percent_of_their_mean_size": 9.0}, "r²SCAN-D4 against ωB97M-V": {"on_each_member's_sign": {"agree": 4, "disagree": 0}, "on_each_pair's_order": {"agree": 6, "disagree": 0}, "mean_difference": -9.35, "mean_absolute_difference_as_percent_of_the_mean_size": 9.5, "mean_absolute_difference_in_changes_between_members_as_percent_of_their_mean_size": 9.5}, "ωB97M(2) against ωB97M-V": {"on_each_member's_sign": {"agree": 4, "disagree": 0}, "on_each_pair's_order": {"agree": 6, "disagree": 0}, "mean_difference": -2.8, "mean_absolute_difference_as_percent_of_the_mean_size": 2.8, "mean_absolute_difference_in_changes_between_members_as_percent_of_their_mean_size": 2.7}, "CCSD(T) against ωB97M-V": {"on_each_member's_sign": {"agree": 4, "disagree": 0}, "on_each_pair's_order": {"agree": 6, "disagree": 0}, "mean_difference": 1.35, "mean_absolute_difference_as_percent_of_the_mean_size": 2.0, "mean_absolute_difference_in_changes_between_members_as_percent_of_their_mean_size": 7.6}}}, {"quantity": "the saddle point's enthalpy over the separate reactants at 298 K, in kJ/mol", "methods_and_checks": ["Single points, in Gaussian bases, on PBE0-D3(BJ) structures, with shared vibrational and spin–orbit terms. CCSD(T) is in a triple-zeta basis, with MP2's correction to quadruple zeta. A member may never have been made. The check that follows covers only the members that are marked as within it. A check on 9 measured activation energies (of β-hydride elimination from alkyls of B, Al and Ga, and of the decay of SiH4, Si2H6 and GeH4) missed its marks, as only 5 gave a saddle in PBE0. With ωB97M-V added for such saddles, 9 of the same cases give one, and ωB97M-V is off by a mean of 10 kJ/mol (6.3%), and most on Si2H6, whose saddle lies under its products. Its changes between like molecules are 83% off, and too few are clear for a verdict. Any complex of the two reactants isn't calculated here. Where a Lewis acid meets a base such as NH3 or H2O, the barrier from their complex can be higher by 100 kJ/mol or more."], "members": [{"member": "HF, which leaves F on the centre and gives H–Et", "note": "The saddle lies below the separate reactants, which first bind to each other.", "ωB97M-V": -5.3, "PBE0-D3(BJ)": -9.8, "r²SCAN-D4": -25.1, "ωB97M(2)": -1.5, "CCSD(T)": 3.3}, {"member": "NH3, which leaves NH2 on the centre and gives H–Et", "ωB97M-V": 62.9, "PBE0-D3(BJ)": 52.2, "r²SCAN-D4": 43.1, "ωB97M(2)": 63.8, "CCSD(T)": 63.7}, {"member": "H2O, which leaves OH on the centre and gives H–Et", "ωB97M-V": 33.5, "PBE0-D3(BJ)": 26.6, "r²SCAN-D4": 12.2, "ωB97M(2)": 34.6, "CCSD(T)": 37.0}, {"member": "H2S, which leaves SH on the centre and gives H–Et", "ωB97M-V": 31.2, "PBE0-D3(BJ)": 11.9, "r²SCAN-D4": 4.4, "ωB97M(2)": 31.3, "CCSD(T)": 30.0}], "agreement": {"margin": 4.0, "all methods": {"on_each_member's_sign": {"agree": 3, "disagree": 0, "too_close_to_tell": 1}, "on_each_pair's_order": {"agree": 5, "disagree": 0, "too_close_to_tell": 1}}, "PBE0-D3(BJ) against ωB97M-V": {"on_each_member's_sign": {"agree": 4, "disagree": 0}, "on_each_pair's_order": {"agree": 5, "disagree": 0, "too_close_to_tell": 1}, "mean_difference": -10.3, "mean_absolute_difference_as_percent_of_the_mean_size": 31.2, "mean_absolute_difference_in_changes_between_members_as_percent_of_their_mean_size": 23.3}, "r²SCAN-D4 against ωB97M-V": {"on_each_member's_sign": {"agree": 4, "disagree": 0}, "on_each_pair's_order": {"agree": 5, "disagree": 0, "too_close_to_tell": 1}, "mean_difference": -21.9, "mean_absolute_difference_as_percent_of_the_mean_size": 66.0, "mean_absolute_difference_in_changes_between_members_as_percent_of_their_mean_size": 10.9}, "ωB97M(2) against ωB97M-V": {"on_each_member's_sign": {"agree": 3, "disagree": 0, "too_close_to_tell": 1}, "on_each_pair's_order": {"agree": 5, "disagree": 0, "too_close_to_tell": 1}, "mean_difference": 1.48, "mean_absolute_difference_as_percent_of_the_mean_size": 4.4, "mean_absolute_difference_in_changes_between_members_as_percent_of_their_mean_size": 5.5}, "CCSD(T) against ωB97M-V": {"on_each_member's_sign": {"agree": 3, "disagree": 0, "too_close_to_tell": 1}, "on_each_pair's_order": {"agree": 5, "disagree": 0, "too_close_to_tell": 1}, "mean_difference": 2.93, "mean_absolute_difference_as_percent_of_the_mean_size": 10.6, "mean_absolute_difference_in_changes_between_members_as_percent_of_their_mean_size": 15.5}}}]}